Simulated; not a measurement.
{"material": "amorphous TaYO₄ on monolayer WSe₂", "family": "amorphous insulators on monolayer channels", "design": {"channel": "WSe2", "host": "Y", "guest": "Ta", "share": 0.5, "nitrogen": 0}, "what": "one cell of amorphous TaYO₄", "formula": "Ta16Y16O64", "method": "Quenched from the melt with the learned potential PET-MAD, which also gave the vibrations, and relaxed with its cell in r²SCAN (our DFT code). The gap with vibrations is from one snapshot, so its difference from the gap at rest is noisy. A gap is at Γ. It passes over one filled level for every 20 anions, and up to as many empty ones that are spread over fewer than ten atoms. The optical permittivity is from r²SCAN in VASP.", "check_against_measurements": {"summary": "This method failed its check, against 20 barriers for holes by photoemission on MoS₂ and WS₂ of one or more layers. A change of insulator was 1.31 eV off (root mean square), where 0.5 was allowed and predicting no change gives 1.28. The values were 1.0 eV off, and the worst, one each of TiO₂ and ZnO, 2.5 eV. Three changes of channel on silica were 0.95 eV off, against 0.57. Six conduction edges by internal photoemission were from 0.4 eV too low to 1.4 eV too high. These figures are from before hydrogen was tethered to the anions in the melt. The channel's gap, which the barrier for electrons subtracts, is unchecked, as are the density, the permittivity and the bonds.", "properties": {}}, "caveats": ["By our own rule, a cell is partly crystallised if its cations' strongest Bragg peak is over half a perfect crystal's. Glassy ones have 0.15 to 0.4 of it, and some lie between.", "The hybrid's gaps of these glasses can miss those of real films by about 2 eV either way. Silica's is 9.9 eV against a measured 8.9 (Afanas'ev and Stesmans, 2000)."], "quench_ps": 13.8, "partly_crystallised": false, "density_g_cm3": 6.509, "optical_permittivity_zz": 3.831, "gap_ev": {"r2scan": 4.543, "hse06": 5.634, "dielectric_dependent_pbe0": 6.503, "dielectric_dependent_pbe0_with_vibrations": 6.174}, "cations": {"Ta": {"anions_around": 5.562, "median_bond_angstrom": 1.957}, "Y": {"anions_around": 7.25, "median_bond_angstrom": 2.336}}, "largest_force_left_ev_angstrom": 0.061, "structure_from_learned_potential": {"lattice_angstrom": [[11.19, 0.0, 0.0], [0.0, 11.19, 0.0], [0.0, 0.0, 11.19]], "sites_fractional": [["Ta", 0.2244, 0.2373, 0.8417], ["O", 0.2078, 0.8435, 0.9028], ["Ta", 0.7431, 0.5046, 0.8213], ["O", 0.443, 0.5729, 0.5033], ["O", 0.4852, 0.9282, 0.4267], ["O", 0.6519, 0.6132, 0.6605], ["Ta", 0.9749, 0.5395, 0.4421], ["Ta", 0.1297, 0.9947, 0.3092], ["Y", 0.0227, 0.456, 0.7687], ["Ta", 0.6127, 0.2312, 0.4206], ["Y", 0.405, 0.7421, 0.405], ["Y", 0.8543, 0.0102, 0.4252], ["Y", 0.0797, 0.9841, 0.9611], ["O", 0.876, 0.6001, 0.7545], ["O", 0.9664, 0.8873, 0.8179], ["O", 0.1672, 0.1614, 0.0176], ["O", 0.3169, 0.5028, 0.2369], ["O", 0.27, 0.3644, 0.4453], ["Ta", 0.5189, 0.668, 0.7626], ["O", 0.0182, 0.632, 0.3089], ["O", 0.546, 0.0052, 0.8041], ["O", 0.9698, 0.3961, 0.36], ["O", 0.0688, 0.4553, 0.5666], ["O", 0.3996, 0.5621, 0.7532], ["O", 0.0008, 0.6979, 0.5556], ["O", 0.3808, 0.2285, 0.9035], ["Ta", 0.3543, 0.3605, 0.2989], ["O", 0.4698, 0.7759, 0.8987], ["O", 0.7736, 0.9128, 0.6689], ["Y", 0.792, 0.1338, 0.123], ["O", 0.1333, 0.3669, 0.9304], ["O", 0.9447, 0.2617, 0.1081], ["O", 0.925, 0.171, 0.5433], ["O", 0.4501, 0.2738, 0.17], ["O", 0.2505, 0.8869, 0.4165], ["Ta", 0.1358, 0.7963, 0.5245], ["O", 0.1948, 0.1031, 0.4645], ["O", 0.7388, 0.471, 0.2231], ["O", 0.3992, 0.9804, 0.9909], ["O", 0.7139, 0.8522, 0.9078], ["Y", 0.0876, 0.2676, 0.4465], ["O", 0.7679, 0.1274, 0.7805], ["O", 0.3407, 0.7386, 0.2249], ["O", 0.8885, 0.0397, 0.9741], ["Ta", 0.1685, 0.6836, 0.913], ["O", 0.1549, 0.5977, 0.7699], ["O", 0.294, 0.047, 0.2677], ["Ta", 0.3565, 0.043, 0.4505], ["O", 0.2044, 0.8478, 0.6598], ["O", 0.2346, 0.334, 0.7088], ["Y", 0.3444, 0.1299, 0.1006], ["O", 0.6604, 0.3463, 0.523], ["O", 0.008, 0.1114, 0.314], ["O", 0.7667, 0.9783, 0.2506], ["O", 0.5317, 0.4965, 0.0873], ["O", 0.846, 0.4749, 0.9493], ["O", 0.5285, 0.3944, 0.3353], ["Ta", 0.5589, 0.9233, 0.9708], ["O", 0.2229, 0.6612, 0.4757], ["O", 0.1028, 0.931, 0.1593], ["O", 0.0154, 0.2363, 0.7755], ["O", 0.6436, 0.3703, 0.8013], ["Y", 0.8895, 0.5549, 0.1309], ["O", 0.6962, 0.2303, 0.2772], ["Y", 0.8192, 0.7235, 0.6158], ["Y", 0.1787, 0.6403, 0.1942], ["Y", 0.6218, 0.5313, 0.4538], ["O", 0.68, 0.0974, 0.4968], ["Ta", 0.6127, 0.3792, 0.164], ["O", 0.3966, 0.044, 0.6129], ["O", 0.846, 0.3853, 0.6945], ["Ta", 0.6988, 0.8143, 0.2684], ["O", 0.0446, 0.6775, 0.0219], ["Ta", 0.0953, 0.3152, 0.0945], ["Ta", 0.8762, 0.2248, 0.6932], ["O", 0.8068, 0.7254, 0.1911], ["O", 0.0744, 0.4738, 0.1376], ["Y", 0.3423, 0.9355, 0.78], ["O", 0.7499, 0.8343, 0.4364], ["O", 0.4783, 0.7999, 0.6603], ["O", 0.4439, 0.1885, 0.4098], ["O", 0.2836, 0.6223, 0.0126], ["O", 0.2113, 0.2777, 0.2227], ["O", 0.6768, 0.2854, 0.0406], ["Y", 0.4631, 0.6732, 0.092], ["O", 0.0277, 0.9034, 0.4265], ["O", 0.8162, 0.5747, 0.4757], ["O", 0.5831, 0.8399, 0.1238], ["Y", 0.2829, 0.5044, 0.5983], ["Y", 0.584, 0.2089, 0.8781], ["Ta", 0.8204, 0.9561, 0.8363], ["O", 0.6305, 0.6104, 0.8894], ["O", 0.6324, 0.0662, 0.0199], ["O", 0.5834, 0.693, 0.3198], ["O", 0.2008, 0.0744, 0.8056], ["Y", 0.587, 0.9554, 0.6054]]}, "structure_after_r2scan": {"lattice_angstrom": [[11.341, 0.183, -0.093], [0.183, 11.207, -0.165], [-0.093, -0.165, 10.728]], "sites_fractional": [["Ta", 0.2167, 0.215, 0.832], ["O", 0.2692, 0.8633, 0.9301], ["Ta", 0.7364, 0.4886, 0.8457], ["O", 0.4711, 0.5753, 0.5562], ["O", 0.4695, 0.9329, 0.4127], ["O", 0.6504, 0.7164, 0.627], ["Ta", 0.9828, 0.5569, 0.456], ["Ta", 0.1122, 0.9868, 0.3186], ["Y", 0.0082, 0.4637, 0.7841], ["Ta", 0.6004, 0.2268, 0.4239], ["Y", 0.3961, 0.7464, 0.413], ["Y", 0.8433, 0.0024, 0.4389], ["Y", 0.0875, 0.9355, 0.9647], ["O", 0.8599, 0.6045, 0.8199], ["O", 0.963, 0.8811, 0.8078], ["O", 0.1721, 0.1543, 0.0161], ["O", 0.3308, 0.5232, 0.2482], ["O", 0.2659, 0.3803, 0.4517], ["Ta", 0.5046, 0.6731, 0.7068], ["O", 0.0321, 0.6327, 0.3149], ["O", 0.5594, 0.9981, 0.7809], ["O", 0.9713, 0.4073, 0.3718], ["O", 0.0701, 0.47, 0.5825], ["O", 0.3602, 0.6144, 0.7683], ["O", 0.0046, 0.7067, 0.578], ["O", 0.3748, 0.1993, 0.883], ["Ta", 0.3491, 0.3742, 0.3045], ["O", 0.4918, 0.7901, 0.8666], ["O", 0.7996, 0.9388, 0.6471], ["Y", 0.8199, 0.1205, 0.1295], ["O", 0.1126, 0.343, 0.9138], ["O", 0.9456, 0.2815, 0.1298], ["O", 0.8762, 0.1891, 0.5118], ["O", 0.4497, 0.2828, 0.1627], ["O", 0.2441, 0.8925, 0.447], ["Ta", 0.1399, 0.7976, 0.5529], ["O", 0.1756, 0.1157, 0.4547], ["O", 0.7204, 0.4466, 0.2648], ["O", 0.4779, 0.0159, 0.0067], ["O", 0.7379, 0.8398, 0.8595], ["Y", 0.0699, 0.2752, 0.5113], ["O", 0.7768, 0.1411, 0.7696], ["O", 0.3304, 0.7529, 0.2287], ["O", 0.9268, 0.0515, 0.9692], ["Ta", 0.2288, 0.6984, 0.8783], ["O", 0.1466, 0.5843, 0.7742], ["O", 0.2703, 0.0362, 0.2599], ["Ta", 0.3454, 0.0502, 0.4457], ["O", 0.2021, 0.8196, 0.7097], ["O", 0.2182, 0.3118, 0.692], ["Y", 0.3471, 0.1267, 0.1067], ["O", 0.6775, 0.3369, 0.5328], ["O", 0.9772, 0.0803, 0.287], ["O", 0.7716, 0.9537, 0.2335], ["O", 0.551, 0.4897, 0.0758], ["O", 0.807, 0.4578, 0.9976], ["O", 0.5225, 0.3913, 0.3524], ["Ta", 0.5927, 0.8995, 0.9495], ["O", 0.2294, 0.663, 0.4992], ["O", 0.1002, 0.8819, 0.1803], ["O", 0.9749, 0.2733, 0.7035], ["O", 0.6673, 0.3368, 0.7925], ["Y", 0.8872, 0.4984, 0.1827], ["O", 0.6825, 0.2043, 0.2807], ["Y", 0.8381, 0.741, 0.6809], ["Y", 0.1657, 0.6721, 0.167], ["Y", 0.6444, 0.5368, 0.4442], ["O", 0.653, 0.0924, 0.5062], ["Ta", 0.6047, 0.3633, 0.1647], ["O", 0.3788, 0.0654, 0.6122], ["O", 0.8256, 0.4353, 0.6922], ["Ta", 0.7034, 0.8004, 0.2605], ["O", 0.0933, 0.7288, 0.9767], ["Ta", 0.0968, 0.3143, 0.0905], ["Ta", 0.811, 0.265, 0.6577], ["O", 0.8093, 0.6868, 0.2113], ["O", 0.0778, 0.4802, 0.1147], ["Y", 0.3592, 0.9518, 0.7772], ["O", 0.7274, 0.8416, 0.432], ["O", 0.4368, 0.8157, 0.6309], ["O", 0.4322, 0.1893, 0.3958], ["O", 0.3, 0.6188, 0.0106], ["O", 0.2244, 0.2904, 0.2109], ["O", 0.6748, 0.2567, 0.0484], ["Y", 0.4619, 0.6629, 0.1151], ["O", 0.0255, 0.9091, 0.4534], ["O", 0.8246, 0.5898, 0.4874], ["O", 0.6001, 0.8118, 0.1037], ["Y", 0.2681, 0.4997, 0.6241], ["Y", 0.5896, 0.1787, 0.8766], ["Ta", 0.829, 0.9817, 0.8323], ["O", 0.6007, 0.5854, 0.8307], ["O", 0.7068, 0.033, 0.9722], ["O", 0.5711, 0.6865, 0.314], ["O", 0.1814, 0.0616, 0.7854], ["Y", 0.5999, 0.9209, 0.5854]]}, "run_times": ["r²SCAN and HSE06 on the channel in our DFT code, 2 runs (3 to 12 atoms): 24 to 45 s each on 16 vCPUs (AMD EPYC, Intel Xeon).", "melt, quench and vibrations of the glass with PET-MAD, 6 runs (96 atoms): 1,339 to 1,531 s each on 4 vCPUs (AMD EPYC).", "r²SCAN relaxation of the glass in our DFT code, 6 runs (96 atoms): 94 to 526 s each on 16 vCPUs (AMD EPYC, Intel Xeon).", "levels of the glass in our DFT code, once with HSE06 and twice with dielectric-dependent PBE0, 6 runs (96 atoms): 187 to 313 s each on 16 vCPUs (AMD EPYC, Intel Xeon).", "melt and quench of the film with PET-MAD, 16 runs (126 atoms): 1,295 to 3,818 s each on 4 vCPUs (AMD EPYC).", "relaxation of the sheet on the film with PET-MAD and D3, 16 runs (162 atoms): 469 to 949 s each on 4 vCPUs (AMD EPYC).", "r²SCAN+rVV10 relaxation of the stack in our DFT code, 16 runs (162 atoms): 74 to 158 s each on 16 vCPUs (AMD EPYC)."]}